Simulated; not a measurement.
{"formula": "CaAu2Al3", "space_group": "C2/m", "property": "Mössbauer parameters", "of": {"nucleus": "197Au"}, "method": {"name": "r²SCAN", "program": "dft", "known_error": "Those of linear gold(I) were 11 to 38% too small, and those of square-planar gold(III) up to 1.9 mm/s off, most of all where the measured one is near zero."}, "notes": ["Spin–orbit coupling is left out, which can move the gradients at and beside Au. In our tests it moved some heavy elements' by next to nothing, and Bi's in Bi₂Se₃ by over half.", "Where the asymmetry is near 1, the signs and Vzz's axis say little.", "The line was fitted to shifts from −1.47 to +2.45 mm/s, so one outside that range may be further off."], "caution": "Some of these results are doubtful; see the notes after them.", "values": {"sites": {"Au1": {"isomer_shift_mm_per_s": null, "quadrupole_splitting_mm_per_s": -1.46, "Vzz_1e21_V_per_m2": -12.4, "asymmetry": 0.85, "Vzz_axis": "along b"}, "Au2": {"isomer_shift_mm_per_s": null, "quadrupole_splitting_mm_per_s": -1.43, "Vzz_1e21_V_per_m2": -13.3, "asymmetry": 0.28, "Vzz_axis": "towards a neighbouring Au"}}}, "structure": {"cell": {"a": 15.094, "b": 4.228, "c": 8.383, "beta": 114.41}, "sites": [["Ca", "4i", 0.1411, 0, 0.0866], ["Au", "4i", 0.1746, 0, 0.6361], ["Au", "4i", 0.488, 0, 0.8277], ["Al", "4i", 0.0135, 0, 0.346], ["Al", "4i", 0.3245, 0, 0.5559], ["Al", "4i", 0.3685, 0, 0.2448]], "relaxed_in": "r²SCAN", "starting_structure": "a calculated one from the Alexandria database"}, "ground_state": {"method": "r²SCAN", "program": "dft", "energy_above_hull_meV_per_atom": 86, "magnetic_order": "none"}, "notes_on_the_results": {"notes": ["The parameters are for atoms at rest. Velocities are for the γ ray of 77.3 keV. The splitting has the sign of eQVzz, for the ground level's tabulated quadrupole moment Q of +547 mb (Stone, IAEA, INDC(NDS)-0833, 2021). A site's number counts its element's sites in the structure's order.", "At Au1 the isomer shift comes out as +5.14 mm/s.", "At Au1, a coarser mesh of k-points changes the quadrupole splitting by 0.09 mm/s.", "At Au2 the isomer shift comes out as +5.35 mm/s.", "At Au2, a coarser mesh of k-points changes the quadrupole splitting by 0.14 mm/s.", "By Löwdin's projections in the DFT code, Au1's d orbitals hold 9.53 electrons, and dxy + dx²−y² − (dxz + dyz)/2 − dz² is +0.04, with z along the axis of Vzz; Au2's d orbitals hold 9.56 electrons, and dxy + dx²−y² − (dxz + dyz)/2 − dz² is −0.02, with z along the axis of Vzz. These counts move charge from anions to cations, so they compare only between sites with like neighbours, and to about 0.03 electron. A positive imbalance makes Vzz more positive, but uneven p orbitals, which aren't counted, often outweigh it.", "The isomer shift is against a source in Pt, from the density at the nucleus by a straight line that is fitted to the measured shifts of 12 sites. It misses those by nearly a fifth of their range, so the shift isn't given as a value.", "The remaining notes are on the crystal's structure and ground state.", "Another structure of this formula, one from Alexandria in space group C2/m too but with its atoms arranged differently, lies 63 meV per atom below the crystal."]}, "run_times": {"this_property": ["r²SCAN single point with electric field gradients (12 atoms, 864 k-points): 99 s on 4 vCPUs (Intel Xeon).", "r²SCAN single point with electric field gradients on a coarser k-mesh as a check (12 atoms, 432 k-points): 92 s on 4 vCPUs (Intel Xeon).", "r²SCAN single point (12 atoms, 432 k-points): 15 s on 16 vCPUs (Intel Xeon).", "Together these used 17 vCPU-minutes."]}}